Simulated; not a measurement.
{"formula": "LaNb7O19", "space_group": "P321", "property": "large polarons", "method": {"name": "r²SCAN, by Fröhlich's model and Feynman's solution of it, from the band masses, the Born charges and the vibrations at Γ", "program": "dft", "known_error": "In our tests on six simple semiconductors and halides, the electrons' coupling lay within 20% of the value that follows from measurements in five (listed by Devreese, arXiv:cond-mat/0004497) and was half of it in CuCl (whose measured phonon we took from memory), and holes, edges of d or f bands and compounds of Pb, Bi or Po weren't tested."}, "notes": ["Masses are in electron masses, at the polar phonons' energy from each band edge, and α is the Fröhlich coupling. The model leaves out short-range forces, which can trap a carrier whatever its α.", "The remaining notes are on the crystal's structure and ground state.", "The gap in r²SCAN is typically 20 to 30% too narrow, by our tests."], "caution": "Some of these results are doubtful; see the notes after them.", "structure": {"cell": {"a": 6.254, "c": 20.111}, "sites": [["La", "2d", "1/3", "2/3", 0.1537], ["Nb", "2d", "1/3", "2/3", 0.8414], ["Nb", "3e", 0.6448, 0, 0], ["Nb", "3f", 0.3591, 0, 0.5], ["Nb", "6g", 0.0004, 0.3591, 0.3124], ["O", "2d", "1/3", "2/3", 0.0226], ["O", "2d", "1/3", "2/3", 0.2854], ["O", "2d", "1/3", "2/3", 0.5111], ["O", "2d", "1/3", "2/3", 0.6821], ["O", "3e", 0.2429, 0, 0], ["O", "3f", 0.7569, 0, 0.5], ["O", "6g", -0.0002, 0.7545, 0.6928], ["O", "6g", 0.0349, 0.4132, 0.4032], ["O", "6g", 0.0537, 0.4287, 0.7908], ["O", "6g", 0.0575, 0.6207, 0.9058]], "relaxed_in": "r²SCAN", "starting_structure": "a measured one from the Crystallography Open Database"}, "values": {"electron_frohlich_coupling": 4.16, "electron_polaron_binding_meV": 360, "electron_polaron_mass_m_e": null, "hole_frohlich_coupling": null, "hole_polaron_binding_meV": null, "hole_polaron_mass_m_e": null, "mean_longitudinal_polar_phonon_meV": 81}, "ground_state": {"method": "r²SCAN", "program": "dft", "energy_above_hull_meV_per_atom": 0, "magnetic_order": "none"}, "notes_on_the_results": {"notes": ["ε∞ is 5.85 and ε₀ is 72.6, and 1/ε∞ − 1/ε₀, as a mean over directions, is 0.157. The longitudinal polar modes that screen most lie between 41 and 116 meV.", "Electrons, at M: the conductivity mass is 3.5, and α uses ⟨√m⟩² = 4.0. Summed over the polar modes, α is 4.16, and with a mean phonon of 81 meV the length √(ħ/2mω) is 3.4 Å. The polaron is bound by 360 meV, and its mass is 17. With the band's anisotropy, the coupling adds to the polaron's mass, to first order, as α = 6.36 would in a round band. By direction and band, the masses run from about 1.0 to 42 or more, so one mass stands for them only roughly. The polaron's mass counts as no value, since at so strong a coupling it rises steeply with any error in α, and the carrier may trap itself.", "Holes, at Γ: by our interpolation, one of their bands is flat, or curves the other way, in some direction, so no mass is given, and the model isn't applied.", "Each band within 0.12 eV of an edge is calculated out to 0.4 Å⁻¹ from it, and interpolated smoothly between the calculated directions. The conductivity mass is from the carriers' mean squared speed in those bands, by Boltzmann's weights. Their kT is set to two fifths of the phonons' energy, so that a parabolic band's current would be carried at that energy.", "For the coupling and the range of masses, a band is taken as a parabola in each direction, which understates α and the polaron's mass where it flattens further out. Where it doesn't reach the phonons' energy, the parabola is fitted where it comes nearest to that, and is rough. In the coupling, a split-off band counts by its Boltzmann factor at 300 K, or is left out if it's over 0.04 eV away and flat in some direction. A polaron's mass is the conductivity mass times the factor that Feynman's whole solution gives for the ellipsoid that best fits its band.", "In this method a strain lowers the structure's energy, so it is mechanically unstable, and these values are for it undistorted."]}, "run_times": {"this_property": ["r²SCAN DFPT Γ-point phonons, permittivity and Born charges with their ground state (54 atoms, 36 k-points, 36-point k-mesh for the field's response in a reduced basis): 14 min on one H100 GPU.", "r²SCAN single point with band energies, 5 runs (54 atoms, 36 k-points): from 35 s (bands at 4 k-points) to 6.0 min (bands at 98 k-points) on 16 vCPUs, summing to 11 min.", "Together these used 2.9 vCPU-hours and 14 min of an H100."]}}